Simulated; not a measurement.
{"formula": "BaSrTi2N4", "space_group": "P4mm", "property": "large polarons", "method": {"name": "r²SCAN, by Fröhlich's model and Feynman's solution of it, from the band masses, the Born charges and the vibrations at Γ", "program": "dft", "known_error": "In our tests on six simple semiconductors and halides, the electrons' coupling lay within 20% of the value that follows from measurements in five (listed by Devreese, arXiv:cond-mat/0004497) and was half of it in CuCl (whose measured phonon we took from memory), and holes, edges of d or f bands and compounds of Pb, Bi or Po weren't tested."}, "notes": ["Masses are in electron masses, at the polar phonons' energy from each band edge, and α is the Fröhlich coupling. The model leaves out short-range forces, which can trap a carrier whatever its α.", "The remaining notes are on the crystal's structure and ground state.", "The gap in r²SCAN is typically 20 to 30% too narrow, by our tests."], "caution": "Some of these results are doubtful; see the notes after them.", "values": {"electron_frohlich_coupling": 1.07, "electron_polaron_binding_meV": 63, "electron_polaron_mass_m_e": 0.46, "hole_frohlich_coupling": 2.0, "hole_polaron_binding_meV": 122, "hole_polaron_mass_m_e": 1.7, "mean_longitudinal_polar_phonon_meV": 61}, "structure": {"cell": {"a": 3.935, "c": 7.887}, "sites": [["Ba", "1a", 0, 0, 0], ["Sr", "1b", 0.5, 0.5, 0.3329], ["Ti", "1a", 0, 0, 0.5777], ["Ti", "1b", 0.5, 0.5, 0.743], ["N", "1a", 0, 0, 0.3464], ["N", "1b", 0.5, 0.5, 0.973], ["N", "2c", 0.5, 0, 0.6579]], "relaxed_in": "r²SCAN", "starting_structure": "a calculated one from the Open Quantum Materials Database"}, "ground_state": {"method": "r²SCAN", "program": "dft", "energy_above_hull_meV_per_atom": 14, "magnetic_order": "none"}, "notes_on_the_results": {"notes": ["ε∞ is 7.47 and ε₀ is 28.5, and 1/ε∞ − 1/ε₀, as a mean over directions, is 0.0987. The longitudinal polar modes that screen most lie between 20 and 99 meV. One mean stands for them only roughly.", "Electrons, at Γ: the conductivity mass is 0.35, and α uses ⟨√m⟩² = 0.45. Summed over the polar modes, α is 1.07, and with a mean phonon of 58 meV the length √(ħ/2mω) is 12.1 Å. The polaron is bound by 63.1 meV, and its mass is 0.46. With the band's anisotropy, the coupling is taken to add to the polaron's mass as α = 1.54 would in a round band. By direction and band, the masses run from about 0.21 to 5.2 or more, so one mass stands for them only roughly. At 0.40 Å⁻¹ from this edge the band is still within 0.02 eV of it, where even the heaviest fitted mass would put it 0.12 eV away. So the band is flatter along that way than the model takes it to be, or has another valley there, and these carriers' values are rough.", "Holes, at M: the conductivity mass is 1.1, and α uses ⟨√m⟩² = 1.6, over 2 bands. Summed over the polar modes, α is 2.00, and with a mean phonon of 60 meV the length √(ħ/2mω) is 6.3 Å. The polaron is bound by 122 meV, and its mass is 1.7. With the band's anisotropy, the coupling is taken to add to the polaron's mass as α = 2.43 would in a round band. The bands' mixing, which is left out, would make the polaron heavier. By direction and band, the masses run from about 0.38 to 7.4 or more, so one mass stands for them only roughly. Another valley at Z, 0.08 eV further from the gap, is left out.", "With so narrow a calculated gap, ε∞ and a light band's mass can be far off, and the polarons' values with them."]}, "run_times": {"this_property": ["r²SCAN DFPT Γ-point phonons, permittivity and Born charges with their ground state (8 atoms, 192 k-points, further k-points of its own for the field's response): 21 s on 16 vCPUs (AMD EPYC).", "r²SCAN single point with band energies, 4 runs (8 atoms, 64 k-points): from 7 s (bands at 9 k-points) to 20 s (bands at 49 k-points) on 4 vCPUs (Intel Xeon), summing to 47 s.", "Together these used 8.7 vCPU-minutes."]}}